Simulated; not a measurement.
{"formula": "Cs3Sm3ZrS8", "space_group": "R-3m", "property": "effective masses", "method": {"name": "r²SCAN+rVV10 without spin–orbit coupling or phonons, as the bare bands' conductivity masses, averaged over each edge's carriers at 300 K", "program": "Our DFT code and BoltzTraP2 26.3.1", "known_error": "We have no test with 4f electrons in the core, and in our tests against HSE06 with spin–orbit coupling, r²SCAN's mean masses were 8% off for the electrons of 12 semiconductors and 13% off for the holes of nine, which were mostly too light."}, "notes": ["A carrier's mass is the harmonic mean over directions.", "The distance to the next band is the least at one k-point, among the states within 0.1 eV of the edge.", "Real 4f levels, which are left out, can lie within the gap, and then take the place of a band edge.", "Spin–orbit coupling splits a degenerate valence top, and can make the holes' density-of-states mass lighter.", "The remaining notes are on the crystal's structure and ground state.", "Sm is calculated as trivalent, with its 4f electrons held in the core, so their moment and levels are left out. Its PAW file is pslibrary's, regenerated with an added f projector that was set by agreement with VASP.", "Sm's empty 4f level may really lie below the conduction band, and narrow the gap.", "The gap in r²SCAN+rVV10 is usually too narrow, unless a real 4f level lies inside it."], "structure": {"cell": {"a": 8.066, "c": 24.484}, "sites": [["Cs", "9d", 0.5, 0, 0.5], ["Sm", "9e", 0.5, 0, 0], ["Zr", "3a", 0, 0, 0], ["S", "6c", 0, 0, 0.2713], ["S", "18h", 0.1556, 0.8444, 0.0592]], "relaxed_in": "r²SCAN+rVV10", "starting_structure": "a calculated one from the Alexandria database"}, "values": {"electron_mass_mₑ": 0.63, "electron_masses_by_direction_mₑ": {"in the ab plane": 0.53, "along c": 1.0}, "electron_density_of_states_mass_mₑ": 0.62, "effective_density_of_conduction_states_at_300_K_per_cm3": 1.2e+19, "conduction_bottom_at": "Γ", "distance_to_the_next_conduction_band_eV": 0.3, "hole_mass_mₑ": 0.93, "hole_masses_by_direction_mₑ": {"in the ab plane": 0.64, "along c": 11}, "hole_density_of_states_mass_mₑ": 2.1, "effective_density_of_valence_states_at_300_K_per_cm3": 7.7e+19, "valence_top_at": "Γ", "distance_to_the_next_valence_band_eV": 0.0}, "ground_state": {"method": "r²SCAN+rVV10", "program": "our DFT code", "energy_above_hull_meV_per_atom": 18, "magnetic_order_without_4f_moments": "none"}, "notes_on_the_results": {"notes": ["Two bands meet at the valence top, to within 5 meV."]}, "run_times": {"this_property": ["Our DFT code, r²SCAN+rVV10 single point with band energies (15 atoms, 25 k-points, bands at 17 k-points): 13 s on 4 vCPUs (AMD EPYC).", "Our DFT code, r²SCAN+rVV10 single point with band energies, 5 runs (15 atoms, 25 k-points): from 15 s (bands at 100 k-points) to 44 s (bands at 320 k-points) on 16 vCPUs (Intel Xeon), summing to 2.4 min.", "BoltzTraP2, band interpolation and Boltzmann transport (15 atoms, 7 bands, 520 irreducible k-points): 7 s on 4 vCPUs (Intel Xeon).", "Together these used 39 vCPU-minutes."]}}